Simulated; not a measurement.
{"formula": "Rh6PdPt", "space_group": "C2/m", "property": "relaxed structure and formation energy", "method": {"name": "r²SCAN", "program": "dft", "known_error": "On alloys and other crystals with few anions or none in our tests, it missed measured formation enthalpies by 0.05 eV per atom and volumes by 1.5% on average. Its competing phases and elements may have used any of our builds. Put on one zero, their energies agreed within 0.13 meV per atom in nine of ten, but about one magnetic run in fifty ended in another state."}, "notes": ["A learned potential took the relaxation's first steps, and DFT finished it. No distortion of lower symmetry was looked for, except any that an order of spins or orbitals brings, so the crystal may be unstable against one.", "The values with spin–orbit coupling rest on a further run, with no atom moved. All the others leave it out.", "The hull is built from a list of measured and predicted phases of these elements, in the same method. Most of those were relaxed by a learned potential and then loosely by DFT, which in a few left the potential's cell as it was.", "In our tests the cohesive energies of 22 transition metals missed by 0.4 eV per atom on average, and a compound carries its elements' errors in proportion.", "The states at the Fermi level are averaged over about 0.1 eV.", "A label such as Rh1 counts that element's sites, in the structure's order.", "The formation energy is relative to fcc Rh, fcc Pd (ferromagnetic in r²SCAN, unlike the real metal; the moments lower that metal by about 10 meV per Pd atom) and fcc Pt.", "Our list of phases has no other structure of this formula, so none was compared."], "structure": {"cell": {"a": 8.572, "b": 3.826, "c": 7.66, "beta": 116.55}, "sites": [["Rh", "4i", 0.2491, 0, 0.3742], ["Rh", "4i", 0.2504, 0, 0.8757], ["Rh", "4i", 0.499, 0, 0.2517], ["Pd", "2a", 0, 0, 0], ["Pt", "2c", 0, 0, 0.5]], "relaxed_in": "r²SCAN", "before_relaxation": {"source": "a calculated one from the Alexandria database", "space_group": "C2/m", "cell": {"a": 8.657, "b": 3.866, "c": 7.739, "beta": 116.46}, "sites": [["Rh", "4i", 0.2493, 0, 0.3744], ["Rh", "4i", 0.2505, 0, 0.8756], ["Rh", "4i", 0.4991, 0, 0.2519], ["Pd", "2a", 0, 0, 0], ["Pt", "2c", 0, 0, 0.5]]}}, "values": {"formation_energy_eV_per_atom": 0.026, "energy_above_hull_meV_per_atom": 39, "cohesive_energy_eV_per_atom": 5.28, "band_gap_eV": 0.0, "states_at_fermi_level_per_eV_per_atom": 1.38, "unenhanced_sommerfeld_coefficient_mJ_per_K2_per_mol_of_atoms": 3.25, "density_g_per_cm3": 13.58, "volume_Å3_per_atom": 14.05, "magnetic_order": "none", "formation_energy_with_spin_orbit_eV_per_atom": 0.022, "band_gap_with_spin_orbit_eV": 0.0, "states_at_fermi_level_with_spin_orbit_per_eV_per_atom": 1.36, "dimensions_of_bonding": 3, "is_polar": false, "nearest_neighbours_Å": {"Rh–Pd": 2.7, "Rh–Pt": 2.7, "Rh–Rh": 2.7}, "neighbours": {"Rh1": "8 Rh (1 at 2.70 and 7 at 2.71 Å), 1 Pd at 2.70 Å and 3 Pt at 2.71 Å [cuboctahedron]", "Rh2": "8 Rh (2 at 2.70, 5 at 2.71 and 1 at 2.73 Å), 3 Pd at 2.71 Å and 1 Pt at 2.71 Å [cuboctahedron]", "Rh3": "2 Pt at 2.70 Å, 8 Rh (1 at 2.70, 6 at 2.71 and 1 at 2.73 Å) and 2 Pd at 2.72 Å [cuboctahedron]", "Pd": "12 Rh (2 at 2.70, 6 at 2.71 and 4 at 2.72 Å) [cuboctahedron]", "Pt": "12 Rh (4 at 2.70 and 8 at 2.71 Å) [cuboctahedron]"}, "shortest_distances_of_other_pairs_Å": {"Pd–Pd": 3.83, "Pt–Pt": 3.83, "Pd–Pt": 3.83}, "lowest_mixture_of_other_formulas": [{"formula": "Rh8Pt", "space_group": "I4/mmm", "share_of_atoms": 0.844, "formation_energy_eV_per_atom": -0.012, "structure_is_from": "Alexandria"}, {"formula": "Pd3Pt", "space_group": "Cmmm", "share_of_atoms": 0.094, "formation_energy_eV_per_atom": -0.026, "structure_is_by_analogy": true}, {"formula": "Pd7Pt", "space_group": "Fm-3m", "share_of_atoms": 0.062, "formation_energy_eV_per_atom": -0.015, "structure_is_from": "Alexandria"}], "energy_above_that_mixture_meV_per_atom": 39}, "notes_on_the_results": {"notes": ["No lower state came from starting with parallel or opposed spins."]}, "run_times": {"relaxation_and_ground_state": ["The learned potential PET-MAD, first guess at the structure, which DFT may not use (8 atoms): 11 s on 4 vCPUs (Intel Xeon).", "r²SCAN single point, 19 runs (8 atoms): from 15 s (288 k-points, light settings) to 39 s (288 k-points, spin-polarised, light settings) on 4 vCPUs, summing to 8.9 min.", "r²SCAN single point (8 atoms, 810 k-points): 6 s on 16 vCPUs (AMD EPYC).", "r²SCAN relaxation, 2 runs (8 atoms, 4 steps): 9 s (400 k-points) and 18 s (810 k-points) on 16 vCPUs (AMD EPYC).", "r²SCAN single point with band energies (8 atoms, 400 k-points, bands at 546 k-points): 16 s on 16 vCPUs (AMD EPYC).", "r²SCAN single point with density of states (8 atoms, 192 k-points, 1,536-point k-mesh for the density of states): 9 s on 16 vCPUs (AMD EPYC).", "r²SCAN+SOC single point with density of states (8 atoms, 192 k-points, 1,536-point k-mesh for the density of states): 44 s on 16 vCPUs (AMD EPYC).", "Together these used 64 vCPU-minutes."]}}